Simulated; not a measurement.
{"formula": "Gd6AmO12", "space_group": "R-3", "property": "magnetic ground state among collinear orders", "method": {"name": "r²SCAN", "program": "dft", "known_error": "On compounds of Ce, Yb and the actinides in our tests, it told rightly whether a magnet has a net moment or is an antiferromagnet in 29 of 41, and gave moments to 30 of 43 that have no magnetic order."}, "notes": ["The moments are spins alone, and a site's is that within a sphere whose radius is about 0.4 of its atom's shortest bond.", "A label such as O2 counts that element's sites, in the structure's order.", "The values with spin–orbit coupling rest on a further run, with no atom moved and the spins started along c. All the others leave it out.", "Nearly all the compounds of Am from which the hull is built are copies of like elements' compounds, so a missing competing phase is likelier than usual.", "A partly filled 5f shell has several states in r²SCAN, and a calculation can end in one that is up to 0.1 eV per atom above the lowest, with another gap and another ranking of the magnetic orders. In our tests against measurement, r²SCAN bound trivalent americium too weakly, by about 0.8 eV for each Am atom, and tetravalent by 0.4. So it can make americium divalent where it really isn't.", "The moments on americium are the spins alone, without the orbital moment, which opposes the spin and is usually as large or larger. The real moments on americium, and their order, may be quite different, or they may vanish.", "r²SCAN puts the filled 5f levels of americium too high and the empty ones too low, so the real gap may be much wider than r²SCAN's, as it was by 1.5 to 2 eV in our tests of three dioxides."], "caution": "Some of these results are doubtful; see the notes after them.", "values": {"magnetic_order": "antiferromagnetic", "kind_of_order_is_decided_in_this_method": true, "net_moment_μB_per_formula_unit": 0.0, "site_moments_μB": {"Gd": [6.84, -6.84], "Am": [3.35, -3.35], "O2": [0.13, -0.13]}, "with_spin_orbit": {"sizes_of_spin_moments_μB": {"Gd": 6.8, "Am": 3.08}}, "without_it_on_the_same_k_points": {"sizes_of_spin_moments_μB": {"Gd": 6.84, "Am": 3.35}}, "list_of_orders": [{"order": "the ground state's order (spins opposed in 1/3 of the Am–Am pairs at 6.60 Å, all of the Gd–Gd pairs at 3.61 Å, 2/3 at 3.66 Å and 1/3 at 3.68 Å)", "energy_meV_per_magnetic_atom": -2.1}, {"order": "spins opposed in all of the Am–Am pairs at 6.60 Å, all of the Gd–Gd pairs at 3.61 Å, none at 3.66 Å and all at 3.68 Å", "energy_meV_per_magnetic_atom": -0.3}, {"order": "spins opposed in none of the Am–Am pairs at 6.60 Å, 1/3 of the Gd–Gd pairs at 3.61 Å, 1/3 at 3.66 Å and 1/3 at 3.68 Å", "energy_meV_per_magnetic_atom": -0.3}, {"order": "parallel spins", "energy_meV_per_magnetic_atom": 0}, {"order": "Am opposed to Gd", "energy_meV_per_magnetic_atom": 9.4}]}, "structure": {"cell": {"a": 10.026, "c": 9.537}, "sites": [["Gd", "18f", 0.0414, 0.2536, 0.6431], ["Am", "3a", 0, 0, 0], ["O", "18f", 0.0331, 0.2229, 0.4004], ["O", "18f", 0.0409, 0.1958, 0.889]], "relaxed_in": "r²SCAN", "starting_structure": "a guess, made by putting other elements into another crystal's structure, with its cell estimated from like compounds, by learned potentials and a fit to DFT's volumes"}, "ground_state": {"method": "r²SCAN", "program": "dft", "energy_above_hull_meV_per_atom": 0}, "notes_on_the_results": {"notes": ["By their coarse meshes of k-points, the list's energies can be several meV off.", "Am spins are opposed in 1/3 of the Am–Am pairs at 6.60 Å and in 2/3 at 8.60 Å. Gd spins are opposed in all of the Gd–Gd pairs at 3.61 Å and in 2/3 at 3.66 Å.", "This is the lowest state found from 18 collinear starts. The list's distances and energies, per Gd or Am atom, are from rougher runs with fewer k-points, on the structure relaxed from parallel spins. With the full k-points, and relaxed only where that promised a gain, this state lies 2.1 meV per Gd or Am atom below parallel spins. Relaxing this order promised next to no gain, so its structure is the one to which the parallel start relaxed. The list leaves out further states, from 0.0 up.", "The ground state's band edges weren't searched for again with spin–orbit coupling, so its gap with that may be too wide."]}}